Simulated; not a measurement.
{"formula": "Cu2MgTiSe4", "space_group": "I-42m", "property": "piezoelectric response", "method": {"name": "r²SCAN, from the Berry phases and stresses of strained cells, the Born charges and the vibrations at Γ, at 0 K", "program": "dft", "known_error": "In our tests of r²SCAN on three crystals like wurtzite, d₃₃ was 2 to 20% from the measured one, and a soft crystal's coefficients, or those whose electrons' and atoms' parts largely cancel, can be much further off."}, "notes": ["The coefficients are the independent ones of one domain, in Voigt's notation, with x along a and y in the plane of a and b. e is for a held strain, and d for a free crystal. Both change sign in the inverted crystal.", "The remaining notes are on the crystal's structure and ground state.", "r²SCAN puts Cu's and Ag's filled d levels too high, so such a compound's gap is typically 0.6 to 1.1 eV too narrow, and can close."], "caution": "Some of these results are doubtful; see the notes after them.", "values": {"largest_longitudinal_e_C_per_m2": 0.07, "largest_longitudinal_d_pC_per_N": 1.3, "largest_shear_d_pC_per_N": 6.9, "size_of_hydrostatic_d_pC_per_N": 0.0, "largest_longitudinal_g_mV_m_per_N": 11.4, "largest_thickness_coupling_k2_percent": 0.0, "largest_shear_thickness_coupling_k2_percent": 0.3, "largest_clamped_film_e31f_C_per_m2": 0.18, "largest_harvesting_figure_GPa": 0.26, "e_C_per_m2": {"e14": 0.0, "e36": -0.18}, "d_pC_per_N": {"d14": 0.2, "d36": -6.9}, "elastic_constants_GPa": {"C11": 82.3, "C12": 59.3, "C13": 55.5, "C33": 78.6, "C44": 20.7, "C66": 26.0}}, "structure": {"cell": {"a": 5.737, "c": 11.089}, "sites": [["Cu", "4d", 0, 0.5, 0.25], ["Mg", "2a", 0, 0, 0], ["Ti", "2b", 0, 0, 0.5], ["Se", "8i", 0.2377, 0.2377, 0.3691]], "relaxed_in": "r²SCAN", "starting_structure": "a calculated one from the Alexandria database"}, "ground_state": {"method": "r²SCAN", "program": "dft", "energy_above_hull_meV_per_atom": 73, "magnetic_order": "none"}, "notes_on_the_results": {"notes": ["The longitudinal e is largest in size along (x, y, z) = (0.58, 0.58, 0.58), at −0.07 C/m². Of that, +0.83 comes from the electrons with the atoms held, and −0.90 from the atoms' shifts.", "A plate's most nearly longitudinal thickness vibration has a coupling k² of under 0.1%, however the plate is cut. A shear thickness vibration's k² is up to 0.3%, with the normal along (x, y, z) = (0.70, 0.00, 0.71). Its motion is along (x, y, z) = (0.00, 1.00, 0.00), with an e of 0.09 C/m² in size and a stiffness at zero field of 23.3 GPa. The static permittivity along that normal is 12.9.", "In a film that its substrate holds in the plane, the transverse coefficient e₃₁,f, which is the charge on its faces for a stretch in the plane, is up to 0.18 C/m² in size, with the film's normal along c. With that normal, e₃₁,f is −0.18 C/m² for a stretch along (x, y, z) = (0.71, 0.71, 0.00), against +0.18 for one across that. Of the −0.18, +0.68 comes from the electrons with the atoms held, and −0.86 from the atoms' shifts, to which the vibration at 327 cm⁻¹ (71% Ti and 25% Se, by kinetic energy) gives −0.53. The harvesting figure e₃₁,f²/ε is up to 0.26 GPa, with the normal along c, where the film's relative permittivity is 13.9.", "In size, the largest longitudinal d is 1.3 pC/N, along (x, y, z) = (0.58, 0.58, 0.58). The largest voltage coefficient g of a plate with electrodes on its faces, which is d over the free crystal's permittivity, both along its normal, is 11.4 mV m/N, along (x, y, z) = (0.59, 0.59, 0.56). The largest shear coefficient of any cut is 6.9 pC/N in size, with the field along c, and the shear in the plane normal to the field. The crystal isn't polar, so an equal pressure on all sides gives no polarisation.", "The electrons' and the atoms' parts largely cancel, so e and the figures that follow from it are rough."]}, "run_times": {"this_property": ["r²SCAN DFPT Γ-point phonons, permittivity and Born charges with their ground state (8 atoms, 147 k-points, further k-points of its own for the field's response): 54 s on 16 vCPUs (Intel Xeon).", "r²SCAN single point with Berry-phase polarisation, 3 runs (8 atoms, 8×8×8 k-mesh): 38 to 85 s each on 4 vCPUs (Intel Xeon), summing to 3.3 min.", "r²SCAN single point with Berry-phase polarisation, 2 runs (8 atoms, 8×8×8 k-mesh): 12 to 45 s each on 16 vCPUs.", "Together these used 43 vCPU-minutes."]}}